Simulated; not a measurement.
{"material": "amorphous SiO₂/largely crystalline HfO₂ with an oxide layer of 50% B and 50% Lu", "family": "dipole layers between amorphous silica and largely crystalline hafnia", "design": {"dopant": "B", "codopant": "Lu", "share": 50}, "added_cations_1e14_per_cm2": {"B": 3.63, "Lu": 3.63}, "method": "Learned potentials made this structure. NEP89 quenched the two films, and PET-MAD relaxed them, and then, with every mass set to 25 u, melted the middle of the stack at 5000 K, held it at 3200 K for 4.5 ps, cooled it to 1400 K in 9 ps and then to 100 K, and relaxed it. r²SCAN at 500 eV (PAW, Γ point, dipole correction) then relaxed it for up to 12 steps, towards 0.12 eV/Å. Atoms tagged 0 stayed where the potentials put them, and those tagged 2 moved as one body. The undoped stacks' and crystalline oxides' values were calculated beforehand in the DFT code, with the same PAW files. A threshold shift is the vacuum step of a blank, which is the same stack with a layer of HfO₂, less this stack's.", "check_against_measurements": "This method missed its check: for six elements, differences between mean shifts were 0.32 V off, where 0.25 was allowed and predicting no change gives 0.44. That supports a large change's direction, and not its size. The other quantities are unchecked. No measured shift was compared for B. No measured shift was compared for Lu.", "limits": "There is no silicon channel, gate metal or fixed charge, and the layer was put at the interface by hand. The potentials have no explicit long-range electrostatics. PET-MAD's energies favour large dipoles more than r²SCAN's do, so it probably exaggerates differences between layers. The slab's free faces can set its gap. The melt's height is fixed by an assumed volume for each oxide, which the added thickness mostly repeats.", "note": "This is one small glass. Its step scatters from glass to glass by 0.6 to 1.2 V, depending on the layer, so only the mean of many is a prediction. A state's shares are as the DFT code divides it among the atoms, and another division would give other shares.", "zero_of_the_shifts": "The blank only adds HfO₂ to HfO₂, which should shift nothing, yet its vacuum step lies 0.26 ± 0.05 V from that of the stack with no layer, for an unknown cause. So the zero of these shifts is unsure by about that much, and those from the blank were mostly more negative than the measured ones. This layer's mean shift is negative from the blank and positive from the stack with no layer, so the calculation doesn't show which way it moves a threshold.", "threshold_shift_of_all_cells_V": {"mean": -0.141, "standard_error": 0.079, "cells": 125, "mean_from_the_stack_with_no_layer": 0.133}, "r2SCAN": {"vacuum_step_hafnia_less_silica_eV": -1.961, "slab_gap_eV": 3.938, "highest_filled_state_shares": {"Si": 0.03, "O": 0.88, "Hf": 0.0, "Lu": 0.08, "B": 0.0}, "lowest_empty_state_shares": {"Si": 0.0, "O": 0.39, "Hf": 0.6, "Lu": 0.0, "B": 0.0}, "threshold_shift_V": -0.061, "largest_force_left_eV_per_angstrom": 0.119, "dopants": {"B": {"effective_coordination_number": 3.19, "oxygen_bond_angstrom": 1.396, "share_of_its_oxygens_on_Si": 0.38, "share_of_its_oxygens_on_Hf": 0.62}, "Lu": {"effective_coordination_number": 5.02, "oxygen_bond_angstrom": 2.198, "share_of_its_oxygens_on_Si": 0.53, "share_of_its_oxygens_on_Hf": 0.47}}, "Si_O_Si_bridges": 41, "oxygens_on_one_Si": 14, "O_O_bonds": 0}, "structure_from_the_learned_potentials": {"cell_angstrom": [10.5, 10.5, 29.0], "elements": "Si O Si O Si O Si Si O O O Si O Si O O O Si O O O O Si O Si O O O O Si O O O O O O Si Si Si Si Si O O O O O Si O O O O O O O O O Si O O O Si Si O O O Si O Si O O Si Si O O Hf Hf O O Hf O Hf O O O O Hf Hf O Hf O Hf O O Hf O O O O O Hf O Hf O O O O Hf O O O O Hf O O Hf O O Hf Hf O O Hf O Hf Hf O Hf O O O Hf O O O Hf O O O O O O Hf Hf O Lu O O O O O B B B O O B Lu Lu Lu O O O O O", "tags": "01010000111111011111110110011001001011101000011110000010000101001101001012122112212112211222111221112121111122121111221112221212122122122212122211111111111111111111", "positions_angstrom": [[3.743, 9.258, 7.333], [2.856, 3.365, 10.331], [0.996, 9.025, 6.491], [5.343, 3.142, 11.3], [5.669, 6.847, 7.499], [3.729, 0.395, 7.546], [1.188, 6.043, 6.172], [9.689, 3.949, 5.94], [6.405, 9.426, 10.972], [1.291, 7.244, 13.457], [8.793, 4.039, 12.468], [8.726, 1.243, 9.368], [1.235, 7.678, 10.528], [1.537, 4.063, 10.909], [6.398, 7.084, 8.924], [7.705, 6.287, 13.461], [4.45, 1.71, 13.292], [8.38, 5.571, 12.192], [0.387, 4.532, 9.862], [8.839, 10.452, 10.303], [4.377, 4.352, 13.417], [0.655, 3.065, 11.832], [3.985, 4.706, 6.293], [9.334, 1.53, 12.837], [4.424, 10.178, 15.278], [5.349, 4.508, 5.367], [6.988, 3.467, 7.201], [8.952, 2.501, 10.362], [0.406, 9.834, 12.364], [10.188, 5.199, 8.606], [9.614, 4.097, 7.568], [2.232, 1.158, 12.614], [8.946, 6.193, 8.89], [3.477, 3.138, 6.532], [1.909, 5.427, 11.708], [4.702, 2.614, 8.613], [5.291, 3.115, 12.934], [7.964, 9.376, 11.128], [4.262, 2.494, 10.194], [4.295, 1.884, 7.229], [9.566, 2.774, 11.836], [2.595, 9.152, 6.184], [4.532, 5.652, 7.544], [8.241, 4.316, 5.235], [0.747, 9.041, 8.102], [4.135, 0.967, 10.566], [1.018, 6.779, 11.901], [8.435, 7.967, 10.53], [8.386, 9.564, 12.715], [8.18, 1.117, 6.197], [0.695, 7.567, 5.825], [9.844, 1.242, 8.206], [0.072, 10.287, 6.003], [0.232, 5.026, 5.354], [1.675, 10.244, 10.223], [2.716, 5.594, 5.768], [6.854, 4.629, 6.05], [5.634, 1.477, 6.416], [7.288, 1.22, 8.608], [6.635, 3.101, 13.811], [9.772, 1.103, 6.555], [9.68, 10.478, 13.161], [5.046, 8.304, 6.996], [3.22, 8.6, 8.726], [7.432, 5.64, 10.899], [7.732, 6.752, 9.758], [6.85, 6.189, 6.559], [1.717, 8.838, 9.412], [0.929, 5.877, 7.783], [10.278, 2.436, 5.756], [1.879, 10.227, 11.841], [7.044, 1.832, 7.112], [1.609, 8.701, 19.424], [2.786, 3.045, 21.752], [5.202, 1.758, 18.294], [1.537, 6.537, 23.339], [5.64, 4.791, 23.762], [6.144, 5.346, 19.044], [10.469, 9.921, 19.482], [0.391, 4.788, 23.765], [1.538, 3.039, 23.338], [0.425, 3.458, 19.014], [8.035, 3.038, 21.753], [3.856, 8.853, 16.071], [8.965, 3.142, 17.314], [9.449, 8.287, 22.234], [6.787, 3.04, 23.339], [6.659, 9.451, 16.494], [2.398, 3.03, 19.585], [0.393, 8.288, 23.759], [4.2, 8.291, 22.234], [5.314, 10.041, 21.949], [5.855, 6.745, 16.557], [4.878, 5.083, 17.269], [0.832, 6.197, 15.988], [0.392, 1.29, 23.762], [8.034, 6.542, 21.752], [1.572, 0.895, 19.408], [8.566, 7.993, 15.307], [3.092, 10.08, 19.701], [2.834, 4.793, 23.711], [5.186, 8.308, 17.859], [0.063, 6.536, 21.949], [3.311, 4.797, 20.064], [1.026, 5.941, 18.711], [7.653, 1.008, 15.637], [7.734, 3.182, 15.536], [8.923, 6.339, 17.844], [0.065, 3.04, 21.948], [2.784, 10.039, 21.751], [6.692, 2.991, 19.317], [9.45, 4.787, 22.236], [3.728, 6.747, 17.939], [4.06, 8.254, 20.054], [10.295, 5.091, 17.352], [9.428, 1.096, 20.096], [8.084, 1.293, 23.71], [1.536, 10.038, 23.336], [8.774, 9.774, 16.101], [4.046, 1.524, 20.053], [3.682, 5.173, 15.559], [9.45, 1.29, 22.235], [5.642, 1.289, 23.764], [6.786, 6.54, 23.338], [8.954, 2.77, 19.204], [2.834, 8.29, 23.709], [2.551, 6.689, 19.599], [2.834, 1.291, 23.704], [5.221, 0.861, 16.166], [8.081, 4.791, 23.707], [4.2, 4.791, 22.235], [4.495, 10.244, 18.3], [8.085, 8.29, 23.711], [8.034, 10.041, 21.753], [8.055, 6.873, 19.513], [5.314, 3.04, 21.95], [2.785, 6.54, 21.752], [5.643, 8.292, 23.761], [3.081, 0.459, 14.726], [0.061, 10.038, 21.949], [3.73, 3.22, 17.998], [4.202, 1.29, 22.233], [6.788, 10.04, 23.34], [5.313, 6.542, 21.947], [6.459, 7.672, 14.691], [6.706, 8.128, 19.031], [9.901, 6.321, 12.137], [8.261, 4.671, 19.846], [6.933, 0.932, 17.857], [9.402, 8.266, 20.12], [6.609, 0.456, 16.54], [4.26, 5.372, 14.287], [3.18, 1.192, 13.576], [4.496, 6.682, 14.011], [6.154, 3.663, 16.628], [6.917, 4.324, 19.442], [4.866, 10.189, 11.993], [2.638, 7.167, 15.206], [9.794, 6.522, 14.493], [9.112, 4.685, 15.395], [10.012, 10.349, 14.716], [3.052, 9.207, 12.216], [9.877, 9.878, 17.674], [5.387, 9.592, 14.102]]}, "structure_after_r2SCAN": {"cell_angstrom": [10.5, 10.5, 29.0], "elements": "Si O Si O Si O Si Si O O O Si O Si O O O Si O O O O Si O Si O O O O Si O O O O O O Si Si Si Si Si O O O O O Si O O O O O O O O O Si O O O Si Si O O O Si O Si O O Si Si O O Hf Hf O O Hf O Hf O O O O Hf Hf O Hf O Hf O O Hf O O O O O Hf O Hf O O O O Hf O O O O Hf O O Hf O O Hf Hf O O Hf O Hf Hf O Hf O O O Hf O O O Hf O O O O O O Hf Hf O Lu O O O O O B B B O O B Lu Lu Lu O O O O O", "tags": "01010000111111011111110110011001001011101000011110000010000101001101001012122112212112211222111221112121111122121111221112221212122122122212122211111111111111111111", "positions_angstrom": [[3.743, 9.258, 7.333], [2.837, 3.382, 10.334], [0.996, 9.025, 6.491], [5.316, 3.183, 11.274], [5.669, 6.847, 7.499], [3.729, 0.395, 7.546], [1.188, 6.043, 6.172], [9.689, 3.949, 5.94], [6.38, 9.459, 10.98], [1.229, 7.267, 13.45], [8.775, 4.062, 12.475], [8.724, 1.25, 9.367], [1.219, 7.679, 10.523], [1.519, 4.076, 10.917], [6.398, 7.084, 8.924], [7.647, 6.317, 13.442], [4.382, 1.807, 13.304], [8.342, 5.587, 12.187], [0.375, 4.541, 9.868], [8.827, 10.463, 10.311], [4.374, 4.442, 13.371], [0.632, 3.082, 11.841], [3.985, 4.706, 6.293], [9.294, 1.557, 12.839], [4.314, 10.234, 15.288], [5.349, 4.508, 5.367], [6.988, 3.467, 7.201], [8.939, 2.514, 10.358], [0.379, 9.865, 12.402], [10.188, 5.199, 8.606], [9.614, 4.097, 7.568], [2.212, 1.184, 12.565], [8.946, 6.193, 8.89], [3.477, 3.138, 6.532], [1.874, 5.437, 11.729], [4.702, 2.614, 8.613], [5.247, 3.174, 12.9], [7.941, 9.388, 11.124], [4.242, 2.518, 10.183], [4.295, 1.884, 7.229], [9.542, 2.796, 11.834], [2.595, 9.152, 6.184], [4.532, 5.652, 7.544], [8.241, 4.316, 5.235], [0.747, 9.041, 8.102], [4.117, 0.996, 10.574], [0.98, 6.789, 11.894], [8.402, 7.975, 10.533], [8.358, 9.575, 12.714], [8.18, 1.117, 6.197], [0.695, 7.567, 5.825], [9.844, 1.242, 8.206], [0.072, 10.287, 6.003], [0.232, 5.026, 5.354], [1.638, 10.242, 10.22], [2.716, 5.594, 5.768], [6.854, 4.629, 6.05], [5.634, 1.477, 6.416], [7.288, 1.22, 8.608], [6.604, 3.13, 13.747], [9.772, 1.103, 6.555], [9.633, 10.506, 13.172], [5.046, 8.304, 6.996], [3.22, 8.6, 8.726], [7.415, 5.63, 10.882], [7.727, 6.748, 9.752], [6.85, 6.189, 6.559], [1.713, 8.837, 9.41], [0.929, 5.877, 7.783], [10.278, 2.436, 5.756], [1.841, 10.243, 11.835], [7.044, 1.832, 7.112], [1.36, 8.665, 19.411], [2.405, 3.029, 21.768], [5.005, 1.705, 18.351], [1.156, 6.521, 23.354], [5.259, 4.775, 23.778], [6.03, 5.373, 19.052], [10.214, 9.897, 19.522], [0.01, 4.772, 23.781], [1.157, 3.023, 23.354], [0.249, 3.417, 19.014], [7.654, 3.022, 21.768], [3.731, 8.906, 16.062], [8.844, 3.144, 17.27], [9.068, 8.271, 22.25], [6.406, 3.023, 23.355], [6.525, 9.497, 16.524], [2.199, 3.026, 19.584], [0.012, 8.272, 23.774], [3.819, 8.275, 22.25], [4.933, 10.025, 21.965], [5.715, 6.798, 16.547], [4.772, 5.095, 17.235], [0.708, 6.253, 15.991], [0.012, 1.273, 23.777], [7.653, 6.526, 21.768], [1.312, 0.866, 19.426], [8.453, 8.033, 15.322], [2.826, 10.057, 19.711], [2.452, 4.776, 23.726], [5.011, 8.32, 17.852], [-0.318, 6.52, 21.965], [3.098, 4.779, 20.107], [0.895, 5.892, 18.667], [7.508, 1.062, 15.676], [7.665, 3.221, 15.48], [8.754, 6.303, 17.873], [-0.316, 3.023, 21.964], [2.403, 10.022, 21.766], [6.493, 3.009, 19.294], [9.069, 4.771, 22.251], [3.592, 6.737, 17.955], [3.787, 8.253, 20.097], [10.134, 5.091, 17.306], [9.147, 1.077, 20.1], [7.703, 1.277, 23.726], [1.155, 10.022, 23.351], [8.632, 9.822, 16.099], [3.761, 1.511, 20.074], [3.591, 5.202, 15.514], [9.069, 1.274, 22.25], [5.261, 1.273, 23.78], [6.405, 6.524, 23.353], [8.777, 2.739, 19.152], [2.454, 8.273, 23.725], [2.354, 6.68, 19.592], [2.453, 1.275, 23.719], [5.077, 0.905, 16.223], [7.7, 4.774, 23.723], [3.819, 4.774, 22.251], [4.281, 10.232, 18.34], [7.704, 8.274, 23.726], [7.653, 10.025, 21.769], [7.82, 6.836, 19.508], [4.933, 3.024, 21.966], [2.404, 6.524, 21.768], [5.262, 8.276, 23.777], [3.004, 0.523, 14.697], [-0.32, 10.022, 21.964], [3.644, 3.236, 18.018], [3.821, 1.273, 22.249], [6.407, 10.024, 23.355], [4.932, 6.525, 21.963], [6.354, 7.718, 14.689], [6.493, 8.124, 19.049], [9.858, 6.347, 12.116], [8.115, 4.63, 19.892], [6.78, 0.969, 17.909], [9.124, 8.253, 20.14], [6.478, 0.502, 16.588], [4.199, 5.431, 14.259], [3.128, 1.254, 13.548], [4.423, 6.75, 14.01], [6.12, 3.836, 16.51], [6.763, 4.319, 19.461], [4.83, 10.216, 12.001], [2.526, 7.194, 15.209], [9.707, 6.584, 14.472], [9.048, 4.727, 15.374], [9.906, 10.402, 14.743], [3.009, 9.222, 12.219], [9.694, 9.895, 17.695], [5.306, 9.664, 14.127]]}, "run_times": ["melt and quench of 2 cells with the learned potential PET-MAD, 64 runs (164 atoms): 3,859 to 5,714 s each on 4 vCPUs (AMD EPYC, Intel Xeon).", "r²SCAN relaxation, 127 runs (164 atoms): 118 to 786 s each on 16 vCPUs (AMD EPYC, Intel Xeon).", "HSE06 single point, 4 runs (164 atoms): 453 to 815 s each on 16 vCPUs (AMD EPYC, Intel Xeon)."]}